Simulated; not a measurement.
{"formula": "Mn3Al", "space_group": "Pmmm", "property": "magnetic moments under pressure", "method": {"name": "r²SCAN, from cells of slightly less and more volume with the shape and atoms relaxed, at 0 K", "program": "dft", "known_error": "In our tests of r²SCAN on three strongly magnetic metals, the net moment's fall with pressure was within 12% of the measured one in two of them, but three times too small in YFe₂, and in 29 crystals whose d ln m/d ln V was 1 or more, another meta-GGA found no magnetic order in half, and typically differed by a factor of two in the rest."}, "notes": ["r²SCAN can give V, Cr or Mn moments that are too large, or that the real metal lacks, and may then make it far too soft. In one test, on ten metals in which a third or more of the atoms were of those elements and had at least 1 μB, three bulk moduli were 24 to 43% below the measured ones, and the rest within 18%.", "The remaining notes are on the crystal's structure and ground state.", "r²SCAN can give a metal moments that are too large, or that the real one lacks, and can choose the wrong order.", "r²SCAN's large moments on Mn made several metals' volumes over 5% too large in our tests."], "caution": "The crystal's structure or ground state is in some doubt; see the notes after the results.", "values": {"log_moment_slope_with_log_volume": 0.87, "hydrostatic_bulk_modulus_GPa": 84.2}, "structure": {"cell": {"a": 3.004, "b": 3.228, "c": 5.736}, "sites": [["Mn", "1a", 0, 0, 0], ["Mn", "2t", 0.5, 0.5, 0.2425], ["Al", "1c", 0, 0, 0.5]], "relaxed_in": "r²SCAN", "starting_structure": "a calculated one from the Alexandria database"}, "ground_state": {"method": "r²SCAN", "program": "dft", "energy_above_hull_meV_per_atom": 43, "magnetic_order": "antiferromagnetic"}, "notes_on_the_results": {"notes": ["With 2% less and more volume (steps of 0.02 in ln V), and the shape and atoms relaxed, in the same magnetic order, the pressure changes by +1.75 and −1.61 GPa, which is a bulk modulus of 84.2 GPa. Each 1% of volume changes a by 0.34%, b by 0.33% and c by 0.34%.", "The integral of the spin density's size, which is 2.71 μB per atom, changes by −1.77% when squeezed and by +1.70% when stretched, so d ln m/d ln V is 0.87.", "The remaining notes are on the crystal's structure and ground state.", "The crystal lies 43 meV per atom above another structure of this formula, one from our own calculations in space group I4/mmm.", "In its magnetic order, a distortion shifts atoms by up to 0.09 Å, which is averaged out in the structure that is given."]}, "run_times": {"this_property": ["r²SCAN relaxation in a fixed cell, 6 runs (8 atoms, 792 k-points, spin-polarised): from 20 s (2 steps) to 48 s (4 steps) on 16 vCPUs (Intel Xeon), summing to 3.4 min."]}}